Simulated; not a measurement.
{"formula": "CuAg4Au4", "space_group": "I4/mmm", "property": "relaxed structure and formation energy", "method": {"name": "r²SCAN", "program": "dft", "known_error": "On alloys and other crystals with few anions or none in our tests, it missed measured formation enthalpies by 0.05 eV per atom and volumes by 1.5% on average. Its competing phases and elements may have used any of our builds. Put on one zero, their energies agreed within 0.13 meV per atom in nine of ten, but about one magnetic run in fifty ended in another state."}, "notes": ["A learned potential took the relaxation's first steps, and DFT finished it. No distortion of lower symmetry was looked for, except any that an order of spins or orbitals brings, so the crystal may be unstable against one.", "The values with spin–orbit coupling rest on a further run, with no atom moved. All the others leave it out.", "The hull is built from a list of measured and predicted phases of these elements, in the same method. Most of those were relaxed by a learned potential and then loosely by DFT, which in a few left the potential's cell as it was.", "In our tests the cohesive energies of 22 transition metals missed by 0.4 eV per atom on average, and a compound carries its elements' errors in proportion.", "The states at the Fermi level are averaged over about 0.1 eV.", "The formation energy is relative to fcc Cu, fcc Ag and fcc Au.", "Our list of phases has no other structure of this formula, so none was compared."], "values": {"formation_energy_eV_per_atom": -0.032, "energy_above_hull_meV_per_atom": 39, "cohesive_energy_eV_per_atom": 3.26, "band_gap_eV": 0.0, "states_at_fermi_level_per_eV_per_atom": 0.27, "unenhanced_sommerfeld_coefficient_mJ_per_K2_per_mol_of_atoms": 0.64, "density_g_per_cm3": 14.1, "volume_Å3_per_atom": 16.78, "magnetic_order": "none", "formation_energy_with_spin_orbit_eV_per_atom": -0.031, "band_gap_with_spin_orbit_eV": 0.0, "states_at_fermi_level_with_spin_orbit_per_eV_per_atom": 0.28, "dimensions_of_bonding": 3, "is_polar": false, "nearest_neighbours_Å": {"Ag–Ag": 2.79, "Cu–Au": 2.8}, "neighbours": {"Cu": "4 Au at 2.80 Å and 8 Ag at 2.85 Å [cuboctahedron]", "Ag": "4 Ag (2 at 2.79 and 2 at 2.95 Å), 2 Cu at 2.85 Å and 6 Au (4 at 2.85 and 2 at 2.89 Å) [cuboctahedron]", "Au": "1 Cu at 2.80 Å, 6 Ag (4 at 2.85 and 2 at 2.89 Å) and 5 Au (4 at 2.94 and 1 at 2.97 Å) [cuboctahedron]"}, "lowest_mixture_of_other_formulas": [{"formula": "AgAu", "space_group": "P4/mmm", "share_of_atoms": 0.593, "formation_energy_eV_per_atom": -0.079, "structure_is_by_analogy": true}, {"formula": "Ag4Au3", "space_group": "Immm", "share_of_atoms": 0.259, "formation_energy_eV_per_atom": -0.074, "structure_is_from": "Alexandria"}, {"formula": "Cu3Au", "space_group": "Pm-3m", "share_of_atoms": 0.148, "formation_energy_eV_per_atom": -0.041, "structure_is_from": "the Materials Project"}], "energy_above_that_mixture_meV_per_atom": 39}, "structure": {"cell": {"a": 8.571, "c": 4.112}, "sites": [["Cu", "2a", 0, 0, 0], ["Ag", "8h", 0.3371, 0.3371, 0], ["Au", "8i", 0.3265, 0, 0]], "relaxed_in": "r²SCAN", "before_relaxation": {"source": "a calculated one from the Alexandria database", "space_group": "I4/mmm", "cell": {"a": 8.739, "c": 4.105}, "sites": [["Cu", "2a", 0, 0, 0], ["Ag", "8h", 0.337, 0.337, 0], ["Au", "8i", 0.3275, 0, 0]]}}, "notes_on_the_results": {"notes": ["No lower state came from starting with parallel spins."]}, "run_times": {"relaxation_and_ground_state": ["The learned potential PET-MAD, first guess at the structure, which DFT may not use (9 atoms): 15 s on 4 vCPUs (AMD EPYC).", "r²SCAN single point, 5 runs (9 atoms): from 6 s (192 k-points, light settings) to 19 s (192 k-points, spin-polarised, light settings) on 4 vCPUs, summing to 57 s.", "r²SCAN relaxation (9 atoms, 320 k-points, 5 steps): 6 s on 16 vCPUs (AMD EPYC).", "r²SCAN single point with band energies (9 atoms, 320 k-points, bands at 150 k-points): 7 s on 16 vCPUs (AMD EPYC).", "r²SCAN single point with density of states (9 atoms, 192 k-points, 1,536-point k-mesh for the density of states): 16 s on 4 vCPUs (AMD EPYC).", "r²SCAN+SOC single point with density of states (9 atoms, 192 k-points, 1,536-point k-mesh for the density of states): 26 s on 16 vCPUs (Intel Xeon).", "Together these used 16 vCPU-minutes."]}}